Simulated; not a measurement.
{"formula": "Tl3Ac2NpS6", "space_group": "C2/m", "property": "magnetic ground state among collinear orders", "method": {"name": "r²SCAN+rVV10", "program": "dft", "known_error": "On compounds of Ce, Yb and the actinides in our tests, it told rightly whether a magnet has a net moment or is an antiferromagnet in 29 of 41, and gave moments to 30 of 43 that have no magnetic order."}, "notes": ["The moments are spins alone, and a site's is that within a sphere whose radius is about 0.4 of its atom's shortest bond.", "The values with spin–orbit coupling rest on a further run, with no atom moved and the spins started along c. All the others leave it out. A small change in an actinide's spin doesn't show that the coupling matters little.", "A partly filled 5f shell has several states in r²SCAN, and a calculation can end in one that is up to 0.1 eV per atom above the lowest, with another gap and another ranking of the magnetic orders.", "The moments on neptunium are the spins alone, without the orbital moment, which opposes the spin and is usually as large or larger. The real moments on neptunium, and their order, may be quite different, or they may vanish.", "r²SCAN puts the filled 5f levels of neptunium too high and the empty ones too low, so the real gap may be much wider than r²SCAN's.", "With spin–orbit coupling a gap in r²SCAN+rVV10 is usually too narrow, so it needn't be nearer the real one than the gap without."], "caution": "Some of these results are doubtful; see the notes after them.", "values": {"magnetic_order": "antiferromagnetic", "kind_of_order_is_decided_in_this_method": true, "net_moment_μB_per_formula_unit": 0.0, "site_moments_μB": {"Np": [3.63, -3.63]}, "with_spin_orbit": {"sizes_of_spin_moments_μB": {"Np": 3.48}}, "without_it_on_the_same_k_points": {"sizes_of_spin_moments_μB": {"Np": 3.63}}, "list_of_orders": [{"order": "the ground state's order (spins opposed in 2/3 of the Np–Np pairs at 7.48 Å and all at 7.74 Å)", "energy_meV_per_magnetic_atom": -1.6}, {"order": "spins opposed in 2/3 of the Np–Np pairs at 7.48 Å and none at 7.74 Å", "energy_meV_per_magnetic_atom": -1.2}, {"order": "parallel spins", "energy_meV_per_magnetic_atom": 0}, {"order": "spins opposed in none of the Np–Np pairs at 7.48 Å and all at 7.74 Å", "energy_meV_per_magnetic_atom": 0.0}]}, "structure": {"cell": {"a": 7.481, "b": 12.942, "c": 7.742, "beta": 108.73}, "sites": [["Tl", "2a", 0, 0, 0], ["Tl", "4g", 0, 0.3337, 0], ["Ac", "4h", 0, 0.1667, 0.5], ["Np", "2d", 0, 0.5, 0.5], ["S", "4i", 0.2527, 0, 0.7136], ["S", "8j", 0.2289, 0.341, 0.7091]], "relaxed_in": "r²SCAN+rVV10", "starting_structure": "a calculated one from the Alexandria database"}, "ground_state": {"method": "r²SCAN+rVV10", "program": "dft", "energy_above_hull_meV_per_atom": 47}, "notes_on_the_results": {"notes": ["By their coarse meshes of k-points, the list's energies can be several meV off.", "Spins are opposed in 2/3 of the Np–Np pairs at 7.48 Å and in all at 7.74 Å. With its spins parallel, the net moment is 4.00 μB per formula unit, which counts the spin outside the spheres too. The spins lie 7.5 Å or more apart and hardly couple, so they would be paramagnetic at all but the lowest temperatures.", "This is the lowest state found from six collinear starts. The list's distances and energies, per Np, are from rougher runs with fewer k-points, on the structure relaxed from parallel spins. With the full k-points, and relaxed only where that promised a gain, this state lies 1.3 meV per Np below parallel spins. Relaxing this order promised next to no gain, so its structure is the one to which the parallel start relaxed.", "The ground state's band edges weren't searched for again with spin–orbit coupling, so its gap with that may be too wide."]}}